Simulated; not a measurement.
{"formula": "Cr3BO6", "space_group": "Pnma", "property": "magnetic ground state among collinear orders", "method": {"name": "r²SCAN+U (U = 1 eV on Cr)", "program": "dft", "known_error": "On oxides and halides with a U in our tests, it told rightly whether a magnet has a net moment or is an antiferromagnet in 158 of 184, missed measured ordered moments by 0.3 μB on average, and gave an order to 10 of 11 that really have none. Its competing phases and elements may have used one too. Put on one zero, their energies agreed within 0.13 meV per atom in nine of ten, but about one magnetic run in fifty ended in another state."}, "notes": ["The moments are spins alone, and a site's is that within a sphere whose radius is about 0.4 of its atom's shortest bond.", "A label such as Cr1 counts that element's sites, in the structure's order.", "In our tests on oxides, the gap in r²SCAN with a U missed measured ones by 0.5 eV on average, and was about as often too wide as too narrow."], "caution": "Some of these results are doubtful; see the notes after them.", "structure": {"cell": {"a": 9.891, "b": 8.406, "c": 4.426}, "sites": [["Cr", "4c", 0.0954, 0.25, 0.0228], ["Cr", "8d", 0.1282, 0.5695, 0.5016], ["B", "4c", 0.2787, 0.25, 0.5793], ["O", "4c", 0.2769, 0.25, 0.2535], ["O", "4c", 0.4186, 0.25, 0.7162], ["O", "8d", 0.0326, 0.0815, 0.2664], ["O", "8d", 0.2112, 0.1098, 0.7278]], "relaxed_in": "r²SCAN+U (U = 1 eV on Cr)", "starting_structure": "a measured one from the Crystallography Open Database"}, "values": {"magnetic_order": "antiferromagnetic", "kind_of_order_is_decided_in_this_method": false, "net_moment_μB_per_formula_unit": 0.0, "site_moments_μB": {"Cr1": [2.34, -2.34], "Cr2": [2.32, -2.32]}, "list_of_orders": [{"order": "spins opposed in all of the Cr2–Cr2 pairs at 2.83 Å, none at 3.45 Å, none of the Cr1–Cr1 pairs at 4.61 Å and all at 5.35 Å", "energy_meV_per_magnetic_atom": -16.4}, {"order": "spins opposed in all of the Cr2–Cr2 pairs at 2.83 Å, none at 3.45 Å, all of the Cr1–Cr1 pairs at 4.61 Å and all at 5.35 Å", "energy_meV_per_magnetic_atom": -16.4}, {"order": "the ground state's order (spins opposed in all of the Cr2–Cr2 pairs at 2.83 Å, none at 3.45 Å, all of the Cr1–Cr1 pairs at 4.61 Å and none at 5.35 Å)", "energy_meV_per_magnetic_atom": -16.4}, {"order": "parallel spins", "energy_meV_per_magnetic_atom": 0}]}, "ground_state": {"method": "r²SCAN+U", "program": "dft", "energy_above_hull_meV_per_atom": 21}, "notes_on_the_results": {"notes": ["By their coarse meshes of k-points, the list's energies can be several meV off.", "The magnetic order is undecided, since the lowest states are too close to rank with confidence. One of them has a net moment of 3.0 μB per formula unit, and the values are for another. Spins are opposed in all of the Cr2–Cr2 pairs at 2.79 Å and in all at 3.03 Å.", "This is the lowest state found from 55 collinear starts. The list's distances and energies, per Cr, are from rougher runs with fewer k-points, on the structure relaxed from parallel spins. With the two compared states relaxed and with the full k-points, this state lies 21 meV per Cr below parallel spins. The order that is lowest in the list ends 0.2 meV per Cr above this one. The gap depends on the order: in r²SCAN+U and on the same k-points, another state, with a net moment of 3.0 μB per formula unit, has a gap that is 0.14 eV narrower. The list leaves out further states, from −16.4 up.", "In its magnetic order, a distortion shifts atoms by up to 0.01 Å, which is averaged out in the structure that is given."]}}